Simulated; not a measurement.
{"formula": "LaRuSn", "space_group": "Pnma", "property": "electric field gradients and quadrupole couplings", "method": {"name": "r²SCAN", "program": "dft", "known_error": "In our tests on 74 crystals, 83 quadrupole couplings of various elements lay typically 10% from the measured ones, and within 25% four times in five, though small ones can be far off."}, "notes": ["The gradients are for atoms at rest. Vzz is the tensor's principal value of largest size. A coupling is the size of eQVzz/h, for the isotope's tabulated quadrupole moment Q (Stone, IAEA, INDC(NDS)-0833, 2021).", "Spin–orbit coupling is left out, which can move the gradients at and beside Sn. In our tests it moved some heavy elements' by next to nothing, and Bi's in Bi₂Se₃ by over half."], "caution": "Some of these results are doubtful; see the notes after them.", "structure": {"cell": {"a": 7.783, "b": 4.951, "c": 7.265}, "sites": [["La", "4c", 0.0392, 0.25, 0.1877], ["Ru", "4c", 0.3513, 0.25, 0.9481], ["Sn", "4c", 0.1902, 0.25, 0.6181]], "relaxed_in": "r²SCAN", "starting_structure": "a guess, made by putting other elements into another crystal's structure, and relaxing or resizing it with learned potentials"}, "values": {"sites": {"La": {"Vzz_1e21_V_per_m2": 5.2, "asymmetry": 0.0, "Vzz_axis": "towards a neighbouring Sn", "isotope": "139La", "quadrupole_coupling_size_MHz": 25.9, "highest_NQR_line_MHz": 5.55}, "Ru": {"Vzz_1e21_V_per_m2": 7.79, "asymmetry": 0.27, "isotope": "101Ru", "quadrupole_coupling_size_MHz": 86.6, "highest_NQR_line_MHz": 25.6}, "Sn": {"Vzz_1e21_V_per_m2": 9.87, "asymmetry": 0.92}}}, "ground_state": {"method": "r²SCAN", "program": "dft", "energy_above_hull_meV_per_atom": 42, "magnetic_order": "none"}, "notes_on_the_results": {"notes": ["Among the atoms of La, Vzz lies along 2 different directions.", "At Ru and Sn, a coarser mesh of k-points may change the gradient by up to a quarter, or by 0.04 × 10²¹ V/m² where it is small.", "Where the asymmetry is near 1, Vzz's sign and axis say little.", "The remaining notes are on the crystal's structure and ground state.", "The crystal lies 42 meV per atom above another structure of this formula, one built by analogy with a form of CeRuSn, in space group C2/m."]}, "run_times": {"this_property": ["r²SCAN single point with electric field gradients, 2 runs (12 atoms): 13 s (320 k-points) and 20 s (648 k-points) on 16 vCPUs (AMD EPYC)."]}}